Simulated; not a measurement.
{"formula": "Cu2ZnSiTeS3", "space_group": "Cm", "property": "point defect", "of": {"defect": "F on S's site", "site": ["S", "2a", 0.8618, 0, 0.7052]}, "method": {"name": "DD-RSH-CAM supercell at one k-point, with the atoms held where r²SCAN left them after a search in PBEsol, and corrected for its size", "program": "VASP 6.6.1, with our DFT code for the band gap and the permittivities, and pydefect 0.10.1 for the correction", "known_error": "Seventeen donors' levels were 0.19 eV from measured ones on average, but the six deeper than 0.1 eV were 0.4 off and the worst 1.7."}, "notes": ["Charges from +1 to −1 were calculated, in a supercell of 48 atoms whose images lie 10.1 Å apart. There, at one mean-value k-point, away from Γ, VASP relaxed twelve defect structures with PBEsol, and then, with r²SCAN, the best at each charge that the defect held. A relaxation stops, often at its first step in the second functional, once it is predicted to gain under 4 meV more in the first or 8 meV in the second, and that gain is counted. One that runs out of steps may have up to 50 meV left. The size correction (after Kumagai and Oba) uses a static permittivity of 9.5 to 10.7 by axis. Of two sites it is on the one that is lowest at a charge of +1, by 0.09 eV in PBEsol. Its other charges were started only there, and on another site its levels may differ.", "VASP then ran DD-RSH-CAM on two of the defect's structures and on the perfect cell, with the atoms held. Those are the states that were stable in r²SCAN or might become so, and the hybrid hasn't tested any other charge. The valence-band top is the perfect cell's highest level, moved by r²SCAN's step from its k-point to the true top, and the gap of 2.2 eV is DD-RSH-CAM's by our DFT code. These values leave out spin–orbit coupling, which hardly changes the ground state's gap. DD-RSH-CAM's share of exact exchange falls from 100% at short range to 13% at long range, which is the inverse of the crystal's electronic permittivity, and is half way between at 0.4 Å. In our tests DD-RSH-CAM gives Cu₂O its measured gap, but makes those of CuCl, CuBr and CuI 0.5 to 0.8 eV too wide.", "Only the nearest neighbours are listed, so longer bonds may be left out.", "The remaining notes are on the crystal's structure and ground state.", "r²SCAN puts Cu's and Ag's filled d levels too high, so such a compound's gap is typically 0.6 to 1.1 eV too narrow, and can close."], "structure": {"cell": {"a": 7.723, "b": 7.565, "c": 6.612, "beta": 124.77}, "sites": [["Cu", "4b", 0, 0.2187, 0], ["Zn", "2a", 0.4912, 0, 0.46], ["Si", "2a", 0.9632, 0, 0.4617], ["Te", "2a", 0.3554, 0, 0.7403], ["S", "2a", 0.8618, 0, 0.7052], ["S", "4b", 0.3581, 0.2681, 0.2246]], "relaxed_in": "r²SCAN", "starting_structure": "a calculated one from the Open Quantum Materials Database"}, "values": {"host_band_gap_eV": 2.16, "stable_charges": [1, -1], "transition_levels": [{"charges": "+1/-1", "above_valence_band_eV": 1.42, "below_conduction_band_eV": 0.74}]}, "ground_state": {"method": "r²SCAN", "program": "our DFT code", "energy_above_hull_meV_per_atom": 50, "magnetic_order": "none"}, "notes_on_the_results": {"notes": ["As the Fermi level rises through the gap, the defect's charge goes from +1 to −1. (+1/−1) lies 1.42 eV above the valence-band top and 0.74 eV below the conduction-band bottom. It takes more than one electron at once (negative U), and there the charge 0 lies 0.70 eV higher by a hydrogen-like estimate.", "Counting from the valence-band top, the study from r²SCAN's energies, in HSE06's gap of 1.8 eV, has (+1/−1) at 1.14 eV. That puts (+1/−1) 0.70 eV below HSE06's conduction-band bottom.", "At a charge of +1, it has 1 Si at 1.62 Å, where S had 1 Si at 2.16 Å, 2 Cu at 2.30 Å and 1 Zn at 2.35 Å (of which 2 Cu are now 3.54 Å away and 1 Zn is now 2.89 Å away), and lies 0.8 Å off the site. At a charge of −1, it has 1 Zn at 2.07 Å and 2 Cu at 2.14 Å, where S had 1 Si at 2.16 Å, 2 Cu at 2.30 Å and 1 Zn at 2.35 Å (of which 1 Si is now 3.04 Å away), and lies 1.0 Å off the site, and one Zn atom has moved 0.8 Å towards the defect's site."]}, "run_times": {"this_property": ["Our DFT code, r²SCAN DFPT permittivity and Born charges with their ground state (8 atoms, 128 k-points, further k-points of its own for the field's response): 36 s on 16 vCPUs (AMD EPYC).", "Our DFT code, RPA@r²SCAN dielectric matrix at one q-point with its ground state (8 atoms, 4 k-points, 662 empty bands, 150 eV screening cutoff): 17 s on 16 vCPUs (AMD EPYC).", "Our DFT code, DD-RSH-CAM single point (8 atoms, 100 k-points): 46 s on 16 vCPUs (AMD EPYC).", "Our DFT code, DD-RSH-CAM's screened stand-in single point with band energies (8 atoms, 100 k-points, bands at 3 k-points): 68 s on 16 vCPUs (AMD EPYC).", "Our DFT code, r²SCAN single point (8 atoms, 60 k-points): 8 s on 4 vCPUs (AMD EPYC).", "Our DFT code, HSE06 single point with band energies (8 atoms, 100 k-points, bands at 3 k-points): 75 s on 16 vCPUs (AMD EPYC).", "Our DFT code, r²SCAN single point with band energies (8 atoms, 128 k-points, bands at 4 k-points): 14 s on 4 vCPUs (AMD EPYC).", "Our DFT code, r²SCAN DFPT Γ-point phonons, permittivity and Born charges with their ground state (8 atoms, 128 k-points, further k-points of its own for the field's response): 55 s on 16 vCPUs (AMD EPYC).", "pydefect, finite-size charge corrections, 14 runs: 2 to 3 s each on 4 vCPUs, summing to 29 s.", "Its runs, timed or not, include those on the perfect crystal, and the semilocal search for the defect's structures."]}}